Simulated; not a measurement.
{"formula": "CaLa2ZrO6", "space_group": "R3", "property": "relaxed structure and formation energy", "method": {"name": "r²SCAN", "program": "dft", "known_error": "On oxides and halides in our tests, it missed measured formation enthalpies by 0.07 eV per atom and volumes by 1% on average. Its competing phases and elements may have used any of our builds. Put on one zero, their energies agreed within 0.13 meV per atom in nine of ten, but about one magnetic run in fifty ended in another state."}, "notes": ["A learned potential took the relaxation's first steps, and DFT finished it. No distortion of lower symmetry was looked for, except any that an order of spins or orbitals brings, so the crystal may be unstable against one.", "The hull is built from a list of measured and predicted phases of these elements, in the same method. Most of those were relaxed by a learned potential and then loosely by DFT, which in a few left the potential's cell as it was.", "In our tests the cohesive energies of 22 transition metals missed by 0.4 eV per atom on average, and a compound carries its elements' errors in proportion.", "A label such as La1 counts that element's sites, in the structure's order.", "Our list of phases has no other structure of this formula, so none was compared.", "The gap in r²SCAN is typically 20 to 30% too narrow, by our tests."], "values": {"formation_energy_eV_per_atom": -3.632, "energy_above_hull_meV_per_atom": 23, "cohesive_energy_eV_per_atom": 6.9, "band_gap_eV": 4.96, "gap_is_direct": false, "least_direct_gap_eV": 5.0, "density_g_per_cm3": 5.59, "volume_Å3_per_atom": 15.0, "magnetic_order": "none", "dimensions_of_bonding": 3, "is_polar": true, "nearest_neighbours_Å": {"Zr–O": 2.07, "Ca–O": 2.29, "La–O": 2.35}, "neighbours": {"Ca": "6 O (3 at 2.29 and 3 at 2.38 Å) [CaO₆ octahedron, angles 83 to 102°]", "La1": "6 O (3 at 2.35 and 3 at 2.61 Å)", "La2": "6 O (3 at 2.42 and 3 at 2.53 Å)", "Zr": "6 O (3 at 2.07 and 3 at 2.15 Å) [ZrO₆ octahedron, angles 82 to 100°]", "O1": "1 Zr at 2.07 Å, 1 Ca at 2.38 Å and 2 La at 2.42 and 2.61 Å", "O2": "1 Zr at 2.15 Å, 1 Ca at 2.29 Å and 2 La at 2.35 and 2.53 Å"}, "shortest_distances_of_other_pairs_Å": {"La–Zr": 3.33, "Ca–La": 3.4}, "lowest_mixture_of_other_formulas": [{"formula": "La2Zr2O7", "space_group": "Fd-3m", "share_of_atoms": 0.55, "formation_energy_eV_per_atom": -3.801, "structure_is_from": "the Materials Project"}, {"formula": "La2O3", "space_group": "P-3m1", "share_of_atoms": 0.25, "formation_energy_eV_per_atom": -3.683, "structure_is_from": "the Materials Project"}, {"formula": "CaO", "space_group": "Fm-3m", "share_of_atoms": 0.2, "formation_energy_eV_per_atom": -3.219, "structure_is_from": "the Materials Project"}], "energy_above_that_mixture_meV_per_atom": 23}, "structure": {"cell": {"a": 5.931, "c": 14.764}, "sites": [["Ca", "3a", 0, 0, 0], ["La", "3a", 0, 0, 0.2303], ["La", "3a", 0, 0, 0.7289], ["Zr", "3a", 0, 0, 0.5032], ["O", "9b", 0.0011, 0.3946, 0.7703], ["O", "9b", 0.0302, 0.7411, 0.5982]], "relaxed_in": "r²SCAN", "before_relaxation": {"source": "a calculated one from the Alexandria database", "space_group": "R3", "cell": {"a": 5.961, "c": 15.057}, "sites": [["Ca", "3a", 0, 0, 0], ["La", "3a", 0, 0, 0.2271], ["La", "3a", 0, 0, 0.7259], ["Zr", "3a", 0, 0, 0.5037], ["O", "9b", 0.0031, 0.3912, 0.7725], ["O", "9b", 0.0239, 0.7371, 0.6]]}}, "notes_on_the_results": {"notes": ["Through its 6 O, Ca shares a face with 1 La, edges with 3 La, and corners with 3 La and 6 Zr. Through its 6 O, La1 shares a face with 1 Ca, edges with 3 Zr, and corners with 3 Ca and 6 La (La–O–La 115 to 119°). Through its 6 O, La2 shares a face with 1 Zr, edges with 3 Ca, and corners with 6 La (La–O–La 115 to 119°) and 3 Zr. Through its 6 O, Zr shares a face with 1 La, edges with 3 La, and corners with 6 Ca and 3 La.", "The formation energy is relative to fcc Ca, double hcp La, ω-Zr (lower in r²SCAN than its usual form) and O₂ molecules.", "No moments survive from a start with parallel spins.", "The band gap is indirect, from a point near k = (0.49, −0.43, 0.34) to Γ. The least direct gap lies at a point near k = (0.45, 0.04, 0.08). Here k is in the reciprocal axes of the conventional cell."]}, "run_times": {"relaxation_and_ground_state": ["The learned potential PET-MAD, first guess at the structure, which DFT may not use (10 atoms): 16 s on 4 vCPUs (Intel Xeon).", "r²SCAN single point, 2 runs (10 atoms): 14 s (4×4×4 k-mesh, spin-polarised) and 16 s (320 k-points) on 4 vCPUs (Intel Xeon).", "r²SCAN relaxation (10 atoms, 4×4×4 k-mesh, 6 steps): 8 s on 4 vCPUs (AMD EPYC).", "r²SCAN single point with band energies, 3 runs (10 atoms, 4×4×4 k-mesh): from 13 s (bands at 57 k-points) to 20 s (bands at 81 k-points) on 4 vCPUs (Intel Xeon), summing to 46 s.", "Together these used 6.7 vCPU-minutes."]}}